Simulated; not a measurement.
{"formula": "Cu2HgMnSe4", "space_group": "I-42m", "property": "electric field gradients and quadrupole couplings", "method": {"name": "r²SCAN", "program": "dft", "known_error": "These runs use the DFT code's usual PAW data, as the ground state did."}, "notes": ["The gradients are for atoms at rest. Vzz is the tensor's principal value of largest size. A coupling is the size of eQVzz/h, for the isotope's tabulated quadrupole moment Q (Stone, IAEA, INDC(NDS)-0833, 2021).", "Spin–orbit coupling is left out, which can move the gradients at and beside Hg. In our tests it moved some heavy elements' by next to nothing, and Bi's in Bi₂Se₃ by over half.", "We haven't compared a gradient at Hg with measurement, so the known error doesn't cover it.", "The gradients are those of the magnetic state, whose order, uneven filling of the orbitals or slight distortion can give a site a gradient or an asymmetry that the structure's symmetry forbids. Where it makes a site's atoms differ, the largest is given. An NQR line leaves out the hyperfine field of that order, which would split it.", "The remaining notes are on the crystal's structure and ground state.", "Without a U, r²SCAN can turn an insulating sulfide or selenide with moments into a metal, as r²SCAN did GaV₄S₈ in our tests, though most such metals had no gap in HSE06 either.", "r²SCAN can give a metal moments that are too large, or that the real one lacks, and can choose the wrong order."], "caution": "Some of these results are doubtful; see the notes after them.", "values": {"sites": {"Cu": {"Vzz_1e21_V_per_m2": -0.44, "asymmetry": 0.0, "isotope": "63Cu", "quadrupole_coupling_size_MHz": 2.34, "highest_NQR_line_MHz": 1.17}, "Hg": {"Vzz_1e21_V_per_m2": 0.25, "asymmetry": 0.0, "Vzz_axis": "along c", "isotope": "201Hg", "quadrupole_coupling_size_MHz": 2.31, "highest_NQR_line_MHz": 1.15}, "Mn": {"Vzz_1e21_V_per_m2": -2.15, "asymmetry": 0.0, "isotope": "55Mn", "quadrupole_coupling_size_MHz": 17.2, "highest_NQR_line_MHz": 5.15}, "Se": {"Vzz_1e21_V_per_m2": 7.74, "asymmetry": 0.01}}}, "structure": {"cell": {"a": 5.704, "c": 11.361}, "sites": [["Cu", "4d", 0, 0.5, 0.25], ["Hg", "2a", 0, 0, 0], ["Mn", "2b", 0, 0, 0.5], ["Se", "8i", 0.2319, 0.2319, 0.362]], "relaxed_in": "r²SCAN", "starting_structure": "a calculated one from the Alexandria database"}, "ground_state": {"method": "r²SCAN", "program": "dft", "energy_above_hull_meV_per_atom": 40, "magnetic_order": "ferrimagnetic"}, "notes_on_the_results": {"notes": ["At Hg, a coarser mesh of k-points changes the gradient by 13%.", "At Cu, Mn and Se, a coarser mesh of k-points may change the gradient by up to a quarter, or by 0.04 × 10²¹ V/m² where it is small."]}, "run_times": {"this_property": ["r²SCAN single point with electric field gradients (8 atoms, 2,000 k-points, spin-polarised): 3.2 min on 16 vCPUs (Intel Xeon).", "r²SCAN single point with electric field gradients on a coarser k-mesh as a check (8 atoms, 1,024 k-points, spin-polarised): 2.4 min on 16 vCPUs (Intel Xeon).", "Together these used 89 vCPU-minutes."]}}